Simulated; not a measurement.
{"formula": "C12H12BBrCdN8", "space_group": "P4/n", "property": "refractive index and optical absorption", "method": {"name": "r²SCAN+rVV10 by independent particles, moved to HSE06's gap, without excitons, local fields, phonons or spin–orbit coupling", "program": "dft", "known_error": "In our tests on 54 crystals with direct gaps over 1.2 eV, it missed the refractive index measured below the gap by 3% on average, while Abbe numbers were about a quarter too high, and absorption near the edge was often only half the measured."}, "notes": ["The onsets rest on HSE06's gap, which is too narrow in such halides, and leave out excitons, which lower a real edge and so take back part of that error. In our tests on five, that gap lay from 1.5 eV under the measured edge of absorption to 0.3 above it.", "The remaining notes are on the crystal's structure and ground state.", "The gap in r²SCAN+rVV10 is typically 20 to 30% too narrow, by our tests."], "caution": "Some of these results are doubtful; see the notes after them.", "structure": {"origin_choice": 2, "cell": {"a": 11.219, "c": 5.869}, "sites": [["Cd", "2c", 0.25, 0.25, 0.3049], ["B", "2a", 0.25, 0.75, 0], ["C", "8g", 0.0143, 0.6436, 0.6068], ["C", "8g", 0.0312, 0.7824, 0.8582], ["C", "8g", 0.1283, 0.6389, 0.6879], ["N", "8g", 0.0455, 0.266, 0.2853], ["N", "8g", 0.1389, 0.7277, 0.8496], ["H", "8g", 0.0106, 0.8551, 0.9715], ["H", "8g", 0.0283, 0.4084, 0.5243], ["H", "8g", 0.0818, 0.7978, 0.3552], ["Br", "2c", 0.25, 0.25, 0.7854]], "relaxed_in": "r²SCAN+rVV10", "starting_structure": "a measured one from the Crystallography Open Database"}, "values": {"refractive_index_at_long_wavelengths": 1.75, "electronic_permittivity": 3.07, "refractive_index_at_589_nm": 1.78, "refractive_index_at_589_nm_by_polarisation": {"across c": 1.8, "along c": 1.75}, "birefringence_at_long_wavelengths": 0.047, "birefringence_at_589_nm": 0.051, "abbe_number": 34, "onset_of_direct_absorption_at_1_per_μm_eV": 5.61, "onset_above_band_gap_eV": 0.02, "onset_of_direct_absorption_at_10_per_μm_eV": 5.71, "direct_absorption_at_589_nm_per_μm": 0, "efficiency_of_an_ideal_solar_cell_0.5_μm_thick_by_direct_absorption_percent": 0.0}, "ground_state": {"method": "r²SCAN+rVV10", "program": "dft", "energy_above_hull_meV_per_atom": 166, "magnetic_order": "none"}, "notes_on_the_results": {"notes": ["Every transition is moved up by 0.89 eV, which makes the least direct gap 5.61 eV, as in HSE06. The band gap in HSE06 is 5.59 eV, and without phonons nothing is absorbed between the two.", "The transition across r²SCAN+rVV10's least direct gap, at Γ, is allowed: its Kane energy 2|p|²/m is 1.83 eV, as a mean over polarisations (2.7 across c and 0.00 along c). That is summed over the 2 transitions within about 0.03 eV of the lowest.", "Some polarisation reaches 1 per μm at 5.61 eV, and at 5.69 eV all of them do, a spread of 0.08 eV. By axis, it is first reached at 5.61 eV across c and 5.69 eV along c.", "Up to 13 eV, the mean ε₂, smoothed by 0.1 eV, has peaks of 3.6 at 6.3 eV, 4.6 at 7.4 eV, 2.4 at 8.7 eV and 2.0 at 11.1 eV.", "Spin–orbit coupling, which is left out, narrows the band gap by 0.08 eV, and may move the onsets by as much.", "The remaining notes are on the crystal's structure and ground state.", "Its volume ends 9% smaller and its cell's c ends 12% shorter than in the measured structure from which it began.", "The crystal's strongest bonds, judged by their lengths, formed layers before its relaxation, and now form a three-dimensional network."]}, "run_times": {"this_property": ["HSE06 single point with band energies (70 atoms, 8 k-points, bands at 2 k-points): 23 s on 32 vCPUs (AMD EPYC).", "r²SCAN+rVV10 single point with independent-particle optics (70 atoms, 24 k-points, 12-point k-mesh for the optics, 305 bands, k·p interpolation between the k-points): 50 s on 16 vCPUs (AMD EPYC).", "r²SCAN+rVV10 single point with independent-particle optics (70 atoms, 24 k-points, 1 k-point for the optics, 116 empty bands): 35 s on 16 vCPUs (AMD EPYC).", "Together these used 35 vCPU-minutes."]}}